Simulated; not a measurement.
{"property": "capture of carriers at a defect's level", "host": "4H-SiC", "formula": "SiC", "space_group": "P6_3mc", "defect": "P on a site of C next to an interstitial O", "symbol": "P_C–O_i", "level": "(+1/0)", "lies_on": "the quasi-cubic site of C", "method": "Every value is calculated by DFT, and not measured, in our plane-wave PAW DFT code. Each is under its method's name: the screened hybrid HSE06; DD-r²SCAN, which is r²SCAN with a share of 1/ε∞ = 0.151 of unscreened exact exchange; the middle-range hybrid HISS; or plain r²SCAN, whose gap is too narrow. The cell has 160 sites, on r²SCAN's lattice, with a shifted 2×2×2 k-mesh and smooth cutoffs centred on 510 eV (HSE06 and HISS) and 540 eV (DD-r²SCAN and r²SCAN). Each charge's start came from a search of many sites, shapes and spins in r²SCAN and HSE06, on an earlier build, or from further HSE06 relaxations that bettered it. HSE06 relaxed those starts. To find two states that a downhill path joins, one charge's structure is then given the other charge and relaxed. Each method relaxed both states at those spins, and followed each along the line through the minima, with closed shells kept unpolarised. Lower electronic states were searched for at both minima's structures, and not at the other points. The points take a looser SCF tolerance than the default, which moved a test's energy by under 0.2 meV. Where the carrier leaves its orbital on the defect, the difference of the two curves is extended as a straight line. Levels have Kumagai and Oba's correction (Phys. Rev. B 89, 195205), and count from that method's own band edges. The ions beyond the cell are added, as a second vibration that a point charge displaces, to the relaxation energies, Huang–Rhys factors, light, barriers and cross-sections. Cross-sections follow Alkauskas, Yan and Van de Walle (Phys. Rev. B 90, 075202), on each method's anharmonic curves. All take HSE06's electron–phonon coupling with the bands within 26 meV of the edge, uncorrected for the cell's charge, and a point charge's Sommerfeld factor at HSE06's harmonic mean mass. That analysis is by our own code. There is no spin–orbit coupling, dispersion term, vibrational entropy or narrowing of the gap by vibrations.", "lab_check": {"result": "This kind missed most of the marks that were set before it was compared with measurements. Only its levels passed. The figures are HSE06's, mostly for Si, Ge and GaN, and no gate oxide or silicon nitride was checked.", "levels": "Passed in HSE06 and DD-r²SCAN, and missed in the other two. 55 of 57 were found, and missed by 0.13 eV on average (10% of the gap), and by up to 0.67. DD-r²SCAN's missed by 0.13, HISS's by 0.18 and r²SCAN's by 0.28. Differences within a host missed by 0.14 eV, which is 90% of their mean size, though those over 0.2 eV had the right sign in 93% of pairs. The only three in oxides (Ga₂O₃ and ZnO) were all about 0.4 eV too shallow (34 to 71% of their depth). HSE06's gaps of GaN and AlN are 8% too narrow, and the other hybrids' 5 to 16% too wide. Oxides' gaps may be further off.", "relaxation_energies": "Missed. 20 were too large by 0.17 eV on average (53% of the measured mean), as an offset and not a factor, and the other hybrids' were larger still. In GaN about 0.07 eV of that comes from how the measured ones are defined. Changes within a host were good to 28%, and those over 0.1 eV had the right sign in 96% of pairs. Ten phonon energies were 37% too low, largely as they leave out the ions beyond the cell.", "light": "Missed. All 16 energies were too low, by 0.45 eV on average (17%; DD-r²SCAN's missed by 12% and HISS's by 11%) and by up to 1.3 in ZnO, though changes over 0.2 eV within a host all had the right sign. Ten widths in GaN were within 11% on average, but their order was unreliable.", "cross_sections": "Missed badly. 30 of 44 got a value. The 16 that release under three times their relaxation energy were off by a median factor of 10, and by up to 10⁵. The other 14 were off by a median factor of about 6,000, and by up to 10¹⁰ or more, nearly all too low, as were all 7 at attractive centres.", "barriers": "Missed. The cross-sections' own had a value for only 11, which missed by 0.02 eV on average, or as much as their size. Of the 16 classical barriers on the curves, 8 were under 0.1 eV, and the rest were 0.12 to 2.3 eV. So a high barrier or a small cross-section here doesn't show that the real capture is slow."}, "known_error": "A random sample, of 69 levels of 25 defects, was repeated in HSE06 in a cell about twice as large, at one k-point. In gaps over 2 eV the levels moved by 0.3% of the gap on average, the relaxation energies by 1.5% of their mean and the barriers by 5% of theirs. In narrower gaps those were 1.3%, 7% and 27%, the last mostly in a few cases. Cross-sections typically moved under twofold, but at worst by over 10⁵ (in Ge). By the later, fuller set of those repeats, about one in nine distances between the minima, and one in seven Huang–Rhys factors, moved by 10% or more. Searching 26 crossings in all coordinates changed their barriers by about 20% of their mean, and lowered 5 by over 0.1 eV. In a small cell, VASP's HSE06 repeated 172 sums of the two relaxation energies to 0.3% of their mean in the wider gaps, and to 0.5% in the narrower. In one more it ended in another electronic state, and was 55% higher. A barrier that rests on an extended curve is rough. Searching 61 defects again, with three times the random moves, found a lower state at 7 of their 183 stable charges (4%).", "definitions": "Q is the mass-weighted distance along the straight line from the higher charge's minimum (x = 0) to the lower's (x = 1). A charge's relaxation energy is its energy at the other's structure above its own minimum. Its phonon energy is from the cell's curvature along Q about that minimum, and its Huang–Rhys factor counts the phonons in its relaxation. A barrier on the curves is the least classical energy at which the two states meet, with the carrier at its band's edge. Tunnelling or a crossing off the line can make a real activation energy far lower, and a repulsive centre's field adds to it. Marcus's is (released − λ)²/4λ, for the mean relaxation energy λ, where the two are within twofold. A capture is inverted if it releases more than the final charge's relaxation energy. Light's energies are vertical ones, between the level and that band's edge. They're given where they lie in the gap and both charges keep the carrier on the defect, and don't show that it glows. A width is at half height, for a Gaussian. It takes one vibration along the line for all those in the cell, and so is narrower than they would give wherever soft and stiff ones both take part. A cross-section is for direct capture by many phonons alone, into one final structure, and is the coefficient over √(3kT/m), with the density-of-states mass. It leaves out capture through excited or hydrogen-like states, other vibrations, Auger capture and light, so a real one can be far larger. The carrier is taken to be in its band, though many oxides trap holes by themselves. A host's atom between the sites, with an empty site beside it, has sometimes just swung aside by about 1 Å, with its bonds whole. A small v is a vacancy.", "notes_with_values_in_HSE06_unless_they_name_another_method": ["Some of these results are doubtful; see the notes after them."], "band_gap_eV": {"HSE06": 3.14, "DD-r²SCAN": 3.5, "HISS": 3.68, "r²SCAN": 2.61}, "level_above_valence_band_eV": {"HSE06": 2.98, "DD-r²SCAN": 3.09, "HISS": 3.43, "r²SCAN": 2.46}, "distance_between_the_minima_u½Å": {"HSE06": 1.3, "DD-r²SCAN": 1.23, "HISS": 1.19, "r²SCAN": 1.19}, "longest_move_of_an_atom_Å": {"HSE06": 0.22, "DD-r²SCAN": 0.14, "HISS": 0.13, "r²SCAN": 0.18}, "part_of_each_relaxation_energy_from_ions_beyond_the_cell_eV": 0.09, "states": [{"charge": 1, "net_spin_μB": 0, "structure_in_HSE06": "One O lies between the sites, with 1 P at 1.56 Å and 1 Si at 1.59 Å. One P lies 0.51 Å from a 4-fold site of C, with 1 O at 1.56 Å, 3 Si at 2.11 to 2.13 Å and 1 C at 2.71 Å. Those two atoms are 1.56 Å apart.", "relaxation_energy_eV": {"HSE06": 0.36, "DD-r²SCAN": 0.52, "HISS": 0.54, "r²SCAN": 0.38}, "phonon_energy_meV": {"HSE06": 37, "DD-r²SCAN": 49, "HISS": 52, "r²SCAN": 41}, "Huang_Rhys_factor": {"HSE06": 8.1, "DD-r²SCAN": 9.5, "HISS": 9.5, "r²SCAN": 7.7}}, {"charge": 0, "net_spin_μB": 1, "structure_in_HSE06": "One O lies between the sites, with 1 P at 1.55 Å and 1 Si at 1.63 Å. One P lies 0.43 Å from a 4-fold site of C, with 1 O at 1.55 Å and 3 Si at 2.11 to 2.13 Å. Those two atoms are 1.55 Å apart.", "relaxation_is_a_rough_one_from_an_extended_curve_in": "HSE06, DD-r²SCAN, HISS and r²SCAN", "relaxation_energy_eV": {"HSE06": 0.19, "DD-r²SCAN": 0.31, "HISS": 0.28, "r²SCAN": 0.22}, "phonon_energy_meV": {"HSE06": 27, "DD-r²SCAN": 41, "HISS": 42, "r²SCAN": 32}, "Huang_Rhys_factor": {"HSE06": 4.5, "DD-r²SCAN": 6.3, "HISS": 5.3, "r²SCAN": 4.8}}], "electron_capture": {"reaction": "P_C–O_i(+1) + e⁻ → P_C–O_i(0)", "centre": "attractive", "energy_released_eV": {"HSE06": 0.16, "DD-r²SCAN": 0.41, "HISS": 0.25, "r²SCAN": 0.15}, "barrier_rests_on_an_extended_curve_in": "HSE06, DD-r²SCAN, HISS and r²SCAN", "barrier_on_the_curves_eV": {"HSE06": 0.0, "DD-r²SCAN": 0.01, "HISS": 0.0, "r²SCAN": 0.01}, "Marcus's_barrier_eV": {"HSE06": 0.01, "DD-r²SCAN": 0.0, "HISS": 0.02, "r²SCAN": 0.02}, "absorbed_light_that_frees_the_carrier_eV": {"HSE06": 0.51, "DD-r²SCAN": 0.93, "HISS": 0.79, "r²SCAN": 0.53}, "doubts_on_the_cross_section": "A value over 1.2e-13 cm² passes what s-wave scattering allows at 300 K, so it only shows that the capture is very fast.", "direct_multiphonon_cross_section_at_300_K_cm²": {"HSE06": 4.2e-13, "DD-r²SCAN": 2.5e-13, "HISS": 3.1e-13, "r²SCAN": 3.2e-13}, "its_range_among_the_hybrids_in_decades": 0.2, "in_HSE06": {"coupling_eV_per_u½Å": 0.098, "coupling_taken_at": "P_C–O_i(0)", "Sommerfeld_factor_at_300_K": 9.5, "coefficient_at_300_K_cm³_per_s": 8.2e-06, "cross_section_cm²": {"150 K": 8.2e-13, "450 K": 2.7e-13}, "its_activation_energy_near_300_K_eV": -0.03}}, "hole_capture": {"reaction": "P_C–O_i(0) + h⁺ → P_C–O_i(+1)", "centre": "neutral", "energy_released_eV": {"HSE06": 2.98, "DD-r²SCAN": 3.09, "HISS": 3.43, "r²SCAN": 2.46}, "barrier_rests_on_an_extended_curve_in": "HSE06 and r²SCAN", "barrier_on_the_curves_eV": {"HSE06": "over 2.5", "DD-r²SCAN": "over 2.5", "HISS": "over 2.5", "r²SCAN": "over 2.5"}, "Marcus's_barrier_eV": {"HSE06": "over 2.5", "DD-r²SCAN": "over 2.5", "HISS": "over 2.5", "r²SCAN": "over 2.5"}, "emitted_light_eV": {"HSE06": 2.63, "DD-r²SCAN": 2.57, "HISS": 2.89, "r²SCAN": 2.08}, "its_width_at_0_K_eV": {"HSE06": 0.37, "DD-r²SCAN": 0.44, "HISS": 0.47, "r²SCAN": 0.38}, "doubts_on_the_cross_section": "In HSE06 the capture releases over three times its relaxation energy, where one vibration gives far too little, and other routes usually take over.", "direct_multiphonon_cross_section_at_300_K_cm²": {"HSE06": "under 1e-24", "DD-r²SCAN": "under 1e-24", "HISS": "under 1e-24", "r²SCAN": "under 1e-24"}, "in_HSE06": {"coupling_eV_per_u½Å": 0.0067, "coupling_taken_at": "P_C–O_i(0)", "Sommerfeld_factor_at_300_K": 1.0}}, "agreement_between_methods": {"the_level_lies": {"in the gap's upper half": "HSE06, DD-r²SCAN, HISS and r²SCAN"}, "the_lower_barrier_on_the_curves_is": {"the electron's": "HSE06, DD-r²SCAN, HISS and r²SCAN"}, "the_electron's_capture_is": {"not inverted": "HSE06, HISS and r²SCAN", "inverted": "DD-r²SCAN"}, "the_hole's_capture_is": {"inverted": "HSE06, DD-r²SCAN, HISS and r²SCAN"}, "range_of_λ_among_the_hybrids_as_percent_of_its_mean": 39}, "atoms_in_HSE06": {"orbital_that_takes_the_carrier": "By Löwdin's projections at x = 0.5 and one k-point, which can make like atoms differ, it has 16% on Si1 (mostly p) and 5% on P1 (mostly p), and 23% on the half of the atoms that is furthest from the defect.", "bonds_and_near_distances_that_change_most_Å_from_+1_to_0": ["Si7–Si1 2.761 → 2.640", "Si1–O1 1.590 → 1.627", "Si7–C3 1.856 → 1.890", "Si6–C2 1.894 → 1.863", "Si5–C1 1.945 → 1.916", "C2–Si1 1.847 → 1.874"], "columns": "atom | place at x = 0, in Å from the defect's middle | move to x = 1, in Å | moments at x = 0 and 1, in μB | Bader charges likewise", "nearest_atoms": ["O1 | 0.45 0.35 0.53 | -0.03 0.21 -0.04 | 0.00 0.01 | -1.70 -1.69", "P1 | -0.45 -0.35 -0.53 | 0.06 0.03 0.04 | 0.00 0.02 | -0.67 -0.68", "Si1 | 1.90 1.01 0.54 | 0.07 0.06 0.02 | 0.00 0.17 | 2.96 2.71", "Si2 | -0.04 -0.12 -2.58 | -0.01 -0.01 0.02 | 0.00 0.01 | 2.83 2.83", "Si3 | -0.12 -2.25 0.38 | 0.03 0.02 0.01 | 0.00 0.01 | 2.80 2.79", "Si4 | -1.95 0.86 0.38 | 0.01 -0.01 0.01 | 0.00 0.01 | 2.80 2.80", "C1 | 1.67 0.86 2.40 | -0.03 -0.03 0.02 | 0.00 0.03 | -2.83 -2.84", "Si5 | 0.00 -0.08 2.77 | -0.01 0.00 0.03 | 0.00 0.01 | 2.83 2.82", "C2 | 1.56 2.62 -0.30 | -0.01 0.04 -0.03 | 0.00 0.04 | -2.87 -2.91", "Si6 | 1.51 2.55 -2.19 | -0.01 0.01 0.00 | 0.00 0.02 | 2.87 2.87", "Si7 | 4.64 0.76 0.33 | -0.06 0.01 0.00 | 0.00 0.07 | 2.85 2.82", "C3 | 6.12 -0.14 -0.31 | -0.02 0.01 0.01 | 0.00 0.01 | -2.87 -2.87"]}, "curves_in_HSE06": {"columns": "x | Q in u½Å | the cell's energy in eV above its own minimum, of P_C–O_i(+1) | of P_C–O_i(0). Brackets mark a point that the curve leaves out, as one charge's electrons are changing their state there or before it, and a dash one that wasn't obtained.", "points": ["-2.82 | -3.67 | 2.617 | (2.733)", "-2.13 | -2.77 | 1.422 | (1.560)", "-1.45 | -1.88 | 0.622 | (0.768)", "-0.72 | -0.94 | 0.147 | (0.289)", "0.00 | 0.00 | 0.000 | (0.089)", "0.25 | 0.33 | 0.017 | 0.054", "0.50 | 0.65 | 0.067 | 0.027", "0.75 | 0.98 | 0.150 | 0.008", "1.00 | 1.30 | 0.267 | 0.000", "2.09 | 2.72 | 1.223 | 0.267", "2.57 | 3.34 | 1.907 | 0.630", "3.21 | 4.17 | 3.100 | 1.422", "3.85 | 5.00 | (4.631) | 2.612"]}, "host_crystal": {"primitive_cell_Å": ["3.0779 0.0000 0.0000", "-1.5390 2.6655 0.0000", "0.0000 0.0000 10.0772"], "supercell_matrix": [[0, 4, 0], [2, -1, -1], [-5, -2, 0]], "nearest_image_Å": 12.3, "means_over_directions_in_r²SCAN": {"optical_permittivity": 6.64, "static_permittivity": 10.0, "mean_longitudinal_optical_phonon_meV": 121}, "masses_of_one_band_and_valley_in_HSE06": {"electron": {"density_of_states": 0.35, "harmonic_mean": 0.34}, "hole": {"density_of_states": 1.6, "harmonic_mean": 0.68}}}, "notes_on_the_results": {"notes_with_values_in_HSE06_unless_they_name_another_method": ["This P_C–O_i(+1) lies 0.78 eV above the lowest that was found at that charge, and so is metastable. The level between the two charges' lowest states is at 3.77 eV from the valence band's edge.", "P_C–O_i(0) has a lower state in which a carrier is spread over the cell, which isn't counted.", "P_C–O_i(0) is never the lowest charge (a negative U), by at least 1.43 eV: +1 and -1 are equal at 2.34 eV from the valence band's edge."]}, "run_times": ["HSE06 relaxation and search for lower electronic states in our DFT code, 4 runs (161 atoms): 27 to 41 s each on one H100.", "HSE06 in our DFT code: both charges' relaxations, the points of both curves, and the searches for lower electronic states (161 atoms): 238 s on one H100.", "HSE06 relaxation of the perfect supercell, and band edges in the primitive cell, in our DFT code (160 atoms): 17 s on one H200.", "HSE06 electron–phonon couplings with the band edges in our DFT code (161 atoms): 144 s on one H100.", "DD-r²SCAN in our DFT code: both charges' relaxations, the points of both curves, and the searches for lower electronic states (161 atoms): 328 s on one H100.", "DD-r²SCAN relaxation of the perfect supercell, and band edges in the primitive cell, in our DFT code (160 atoms): 22 s on one H200.", "HISS in our DFT code: both charges' relaxations, the points of both curves, and the searches for lower electronic states (161 atoms): 302 s on one H100.", "HISS relaxation of the perfect supercell, and band edges in the primitive cell, in our DFT code (160 atoms): 24 s on one H200.", "r²SCAN in our DFT code: both charges' relaxations, the points of both curves, and the searches for lower electronic states (161 atoms): 1,413 s on 32 vCPUs (AMD EPYC 9755).", "r²SCAN relaxation of the perfect supercell, and band edges in the primitive cell, in our DFT code (160 atoms): 27 s on 32 vCPUs (AMD EPYC)."]}